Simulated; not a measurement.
{"formula": "FePt", "space_group": "Pmma", "property": "magnetic ground state among collinear orders", "method": {"name": "r²SCAN", "program": "dft", "known_error": "On metals of V to Ni other than oxides and halides in our tests, it told rightly whether a magnet has a net moment or is an antiferromagnet in 82 of 96, made strong magnets' net moments 14% too large on average, and gave moments to 13 of 22 that have no magnetic order. Its competing phases and elements may have used any of our builds. Put on one zero, their energies agreed within 0.13 meV per atom in nine of ten, but about one magnetic run in fifty ended in another state."}, "notes": ["The moments are spins alone, and a site's is that within a sphere whose radius is about 0.4 of its atom's shortest bond.", "The values with spin–orbit coupling rest on a further run, with no atom moved and the spins started along c. All the others leave it out.", "Moments that are too large can reverse the polarisation's sign, as they do in iron.", "r²SCAN puts the magnetic metals Cr, Fe and Co too low in energy beside many of their compounds, so one that has been made can seem unstable, most of all where that element is among its competing phases.", "In our tests r²SCAN made most magnetic metals' net moments too large, a few by over half. A weak moment can be several times too large, and even a large one may not be real."], "caution": "Some of these results are doubtful; see the notes after them.", "structure": {"cell": {"a": 4.455, "b": 2.716, "c": 4.627}, "sites": [["Fe", "2e", 0.25, 0, 0.1864], ["Pt", "2f", 0.25, 0.5, 0.6902]], "relaxed_in": "r²SCAN", "starting_structure": "a calculated one from the Alexandria database"}, "values": {"magnetic_order": "ferromagnetic", "kind_of_order_is_decided_in_this_method": true, "net_moment_μB_per_formula_unit": 3.63, "magnetisation_T": 1.51, "site_moments_μB": {"Fe": 3.33, "Pt": 0.43}, "spin_polarisation_at_fermi_level_percent": -52, "with_spin_orbit": {"sizes_of_spin_moments_μB": {"Fe": 3.33, "Pt": 0.43}, "net_spin_moment_μB_per_formula_unit": 3.62}, "without_it_on_the_same_k_points": {"sizes_of_spin_moments_μB": {"Fe": 3.34, "Pt": 0.44}, "net_spin_moment_μB_per_formula_unit": 3.64}, "list_of_orders": [{"order": "parallel spins", "energy_meV_per_magnetic_atom": 0}, {"order": "spins opposed in none of the Fe–Fe pairs at 2.72 Å, all at 2.82 Å, none at 3.66 Å and all at 4.63 Å, with much smaller moments on Pt", "energy_meV_per_magnetic_atom": 14.6}, {"order": "spins opposed in all of the Fe–Fe pairs at 2.72 Å, all at 2.82 Å, all at 3.66 Å and none at 4.63 Å, with much smaller moments on Pt", "energy_meV_per_magnetic_atom": 48}, {"order": "spins opposed in none of the Fe–Fe pairs at 2.72 Å, none at 2.82 Å, all at 3.66 Å and all at 4.63 Å, with much smaller moments on Pt", "energy_meV_per_magnetic_atom": 58}]}, "measured": ["Measured on FePt (CuAuI type, P4/mmm): ordered moment 2.8 μB (for Fe, 300 K, ordered, moment parallel to c, neutron diffraction).", "Measured on FePt (chemically ordered): ordered moment 2.8 μB (for Fe, neutron diffraction).", "Measured on FePt (P4/mmm): saturation magnetisation 1.43 T (298 K).", "Measured on FePt (P4/mmm): saturation magnetisation 1.38 T (0 K, bulk).", "Measured on FePt (L1_0, P4/mmm): saturation magnetisation 1.433 T (298 K).", "Measured on FePt (L1_0, P4/mmm): saturation moment per atom 1.7 μB (approximate value, magnetometry).", "Measured on FePt (P4/mmm): saturation moment per atom 1.7 μB (magnetization)."], "ground_state": {"method": "r²SCAN", "program": "dft", "energy_above_hull_meV_per_atom": 41}, "notes_on_the_results": {"notes": ["By their coarse meshes of k-points, the list's energies can be several meV off.", "The polarisation is averaged over about 0.1 eV, and is negative since it favours the minority spin.", "The crystal's relaxation began in space group Cmcm with 4 atoms in the primitive cell, and didn't keep that symmetry.", "The crystal lies 41 meV per atom above another structure of this formula, a measured one (COD 1540807) in space group P4/mmm.", "This is the lowest state found from 32 collinear starts. The list's distances and energies, per Fe, are from rougher runs with fewer k-points, on one structure close to the final one. The list leaves out further states, from +67 up.", "Parallel spins gain 144 meV per Fe by a distortion that changes the crystal's symmetry, to which an opposed order led."]}}